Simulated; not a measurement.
{"formula": "Ca3NiZn3", "space_group": "C2/m", "property": "orbital make-up of the electronic states", "method": {"name": "r²SCAN, with Löwdin's projections of the states", "program": "our DFT code", "known_error": "In our tests on 61 crystals, our DFT code and VASP agreed within 0.05 eV on a centre and 1 point on a share nine times in ten, but another choice of orbitals often changes a share by 10 to 60% of itself, and typically moves a centre by 0.1 eV, or by 0.3 for an early metal's d and 0.7 for a metal's p."}, "notes": ["Our DFT code projects the states on free atoms' orbitals, made orthogonal by Löwdin's method, and our own script averages over energy, so counts and shares are approximate.", "A shell's centre is the mean energy of the middle 80% of its filled states, over all its element's atoms, and its marks are the means around their 10% and 90% points. Its count includes its share of the bonds, so a formally empty shell has one too.", "In our tests against measurement (in arXiv:1505.05245 and arXiv:2007.11150), r²SCAN put the d states of Zn and Cd 1.6 to 3.2 eV too high.", "Energies are from the Fermi level, and states are counted down to −12 eV, or −17 for Zn 3d. A shell may have gaps between its marks, so its centre is a mean and needn't be a level. Weight in a distant band can pull a mark far out, and the centre too.", "Densities of states are of both spins, and are converged to about 5%, except beside narrow peaks and in dips. Those at the Fermi level are averaged over about 0.1 eV, so beside a steep edge they take in its tail.", "The empty d shell of Ca is projected on for the shares, and not for the counts.", "The d shell of Ca is wide enough to take in part of the neighbours' states, so its weight at the Fermi level can be too high."], "caution": "Some of these results are doubtful; see the notes after them.", "structure": {"cell": {"a": 10.875, "b": 4.126, "c": 14.952, "beta": 107.12}, "sites": [["Ca", "4i", 0.0191, 0, 0.3882], ["Ca", "4i", 0.111, 0, 0.9202], ["Ca", "4i", 0.2502, 0, 0.2416], ["Ni", "4i", 0.2752, 0, 0.6157], ["Zn", "4i", 0.3164, 0, 0.462], ["Zn", "4i", 0.4043, 0, 0.9214], ["Zn", "4i", 0.4503, 0, 0.7616]], "relaxed_in": "r²SCAN", "starting_structure": "a calculated one from the Alexandria database"}, "values": {"filled_shells": {"Ni 3d": {"electrons_per_atom": 9.2, "centre_eV": -1.55, "lower_mark_eV": -2.2, "upper_mark_eV": -1.0}, "Zn 3d": {"electrons_per_atom": 10.0, "centre_eV": -7.31, "lower_mark_eV": -7.6, "upper_mark_eV": -7.1}}, "states_at_the_fermi_level_per_eV_per_atom": 0.6, "mean_states_per_eV_per_atom_in_ranges_from_the_fermi_level": {"−1.5 to 0 eV": 0.82, "−0.3 to 0 eV": 0.64, "0 to 0.3 eV": 0.65, "0 to 1.5 eV": 0.67}, "shares_at_the_fermi_level_percent": {"Ca 3d": 40, "Ni 3d": 11, "the rest": 49}, "states_at_the_fermi_level_per_eV_per_atom_of_its_element": {"Ca 3d": 0.56, "Ni 3d": 0.46, "Zn 3d": 0.006}}, "ground_state": {"method": "r²SCAN", "program": "our DFT code", "energy_above_hull_meV_per_atom": 11, "magnetic_order": "none"}, "notes_on_the_results": {"notes": ["Within 1.5 eV of the Fermi level the density of states, per eV and atom and averaged over about 0.1 eV, is highest (2.24) at −1.45 eV. It stays above half of that from −1.73 to −1.23 eV, which reaches beyond those 1.5 eV. Within 1.5 eV of the Fermi level it is lowest (0.47) at −0.65 eV.", "The rest of the states lies in shells that aren't named, such as most elements' outer s, or in no orbital, as between the atoms. At the Fermi level it is so large that the named shells are a poor description. Most metals' empty p shells aren't projected on, so their neighbours' counts and shares take in part of that weight."]}, "run_times": {"this_property": ["Our DFT code, r²SCAN single point with density of states, 2 runs (14 atoms, 9×9×9 k-mesh, 17×17×17 k-mesh for the density of states): 4.0 to 4.2 min each on 16 vCPUs (AMD EPYC).", "Of these, the runs added for the analysis of the shells (methods run: r²SCAN) used 63 vCPU-minutes.", "Of these, the runs added for the analysis of the Fermi level (methods run: r²SCAN) used 67 vCPU-minutes.", "A calculation may also rest on runs that weren't added for it."]}}